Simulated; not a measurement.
{"what": "Modifying a surface, as before an etch: added Cl, on bare Ir(100)", "coverage": "16 Cl atoms in the cell, which is 13.6 per nm², or 1 for each (1×1) cell of the unreconstructed face", "series": "The coverage changes, through 1, 4, 8, 12, 16 and 24 in the cell.", "method": "Plane-wave PAW DFT in our DFT code, with a smooth cutoff centred on 570 eV, a Γ-centred 3×3 mesh, a dipole correction, and Gaussian smearing of 0.2 eV, extrapolated to zero. Slabs and gases were relaxed in r²SCAN+rVV10. RPBE and rev-vdW-DF2 are single points on the r²SCAN+rVV10 structures and lattice, and of those only rev-vdW-DF2 has dispersion. The cell keeps the untreated lattice, so a modified layer can be strained. Energies have no zero-point, thermal or spin–orbit terms, and none is a barrier. Each slab's energy had a search for lower electronic states, spin-polarised ones included. Each gas is the lowest of a few shapes, in each functional's own lowest spin, which needn't be the measured ground state.", "starting_surface": "Ir₈₀, over 117.6 Å². The slab was cut from the bulk crystal, with 5 atomic layers. The lowest 2 are held at the bulk's places. It lacks any reconstruction that needs a larger cell or another number of atoms, which the real clean face can have.", "search": "Basin hopping with short anneals, on the learned potentials PET-MAD-XS and PET-MAD-S (1.6), which have no spin, tried 31,027 structures, with the added atoms on the surface, in its bonds and beneath it. From the lowest, 200 more were tried on another learned potential. The lowest structures on like materials, at a lower coverage (repeated at other sites) and with other added elements were also tried here, first on a learned potential. The surface's own atoms could move, but none was added or lost. A structure didn't count if a molecule had come off, if two like added atoms had bonded, if one lay among the held atoms, or if it stood over 6 Å above the starting top. DFT calculated 20 of them and relaxed 5, with PET-MAD-S choosing the optimiser's steps. DFT ranked them without spin, apart from the few that had a search for lower states, and then tried 18 of the others again with spin. The lowest in this cell needn't be the real surface's form, nor one that it can reach.", "known_errors": "This kind's check against measurements passed for structures, and missed for energies and levels. In r²SCAN+rVV10, 25 bond lengths of adatoms on metals, Si and Ge were off by a mean 1.3% (0.03 Å), and the commonest site was right in all 30 layers, though for I on Ni(100) the lowest structure was a rebuilt one, and not the measured overlayer. It overbound H, O, Cl and I on metals by a mean 12% of the bond to the free atom (0.41 eV in 14 cases, against a mark of 8%), and by 28% in the four with a halogen. On those 14, rev-vdW-DF2 erred by 12% and RPBE by 5%. They take the lowest calculated coverage, which can be below the measured one. In r²SCAN+rVV10, eight changes of a work function, ionisation energy or electron affinity were off by a mean 38% (0.51 eV, against a mark of 25%), and 11 of 12 measured signs were right. The largest error was 87% (2.6 eV), for O on diamond, where the search found a rebuilt layer that the real surface needn't have. Against nine measured enthalpies of reactions among main-group gases, the bare electronic energies were off by a mean 2% (0.16 eV) in r²SCAN+rVV10, 8% in RPBE, 5% in rev-vdW-DF2 and 2% in HSE06. Against four of tungsten's fluorides, which also lack spin–orbit coupling, r²SCAN+rVV10 overbound by a mean 7% (0.9 eV). Removal energies haven't been checked against measurements, and aren't etch rates. They can jump by several eV between coverages, with how well the hole heals. Of about 1,600 whose remaining atoms another calculation also reached, a fifth were over 10% lower with the rest in its lowest known form. RPBE's removal energies can be far below the others'. In one test each on Si, TiN and HfO₂, relaxing the slabs in RPBE at its own volume raised them by 1, 5 and 19% (up to 0.65 eV), which closed under a fifth of that difference. A second search, twice as hard and from another seed, ended over 0.05 eV a cell above or below the first in 3 of 78 plain overlayers, and in 33 of 76 rebuilt layers. Those 33 differed by a median 3% of the mean reaction energy (0.04 eV), and four by over 10%. On the same structures and one k-point, VASP differed from our DFT code by a mean 0.7% in both 173 reaction energies (0.01 eV) and 100 removal energies (0.03 eV). Lower structures can still have been missed. A rebuilt layer's shift of levels depends on the structure that its search ended in, which all the methods share. In 76 such layers a second search moved it by a mean 22% (0.24 eV) in r²SCAN+rVV10, and by up to 2 eV, with a change of sign. It moved 78 plain overlayers' shifts by a mean 4%, and seven of those by 0.05 to 0.5 eV.", "lowest_structure_in_r²SCAN+rVV10": "Back bonds broken in the cell: 16. Added atoms that lie beneath a neighbour: 5. Atoms other than H, N, O, S and halogens that lie over 1.2 Å from the starting places that they best match: 2 Ir (up to 6.7 Å; 2 lifted by over 1.5 Å, and at most 3.5). New bonds among the surface's own atoms: 1 Ir–Ir.", "reaction_energies_eV (negative is downhill)": [{"reaction": "1/2 Cl₂(g) → Cl(surface)", "mean_from_the_starting_surface": {"r²SCAN+rVV10": -1.59, "RPBE": -0.92, "rev-vdW-DF2": -1.38}, "methods_on_its_sign": "they agree", "mean_from_12_to_16_in_the_cell": {"r²SCAN+rVV10": -0.58, "RPBE": -0.27, "rev-vdW-DF2": -0.43}}, {"reaction": "Cl(g) → Cl(surface)", "mean_from_the_starting_surface": {"r²SCAN+rVV10": -2.9, "RPBE": -2.21, "rev-vdW-DF2": -2.79}, "methods_on_its_sign": "they agree"}, {"reaction": "HCl(g) → Cl(surface) + 1/2 H₂(g)", "mean_from_the_starting_surface": {"r²SCAN+rVV10": -0.63, "RPBE": -0.01, "rev-vdW-DF2": -0.52}, "methods_on_its_sign": "too near zero to tell"}], "taking_off_an_atom": {"about": "The energy to take one atom of the surface into the gas, alone or with ligands from within 5 Å. PET-MAD-S ranked up to 12 unlike atoms that have enough within that reach, mostly with only their own and the nearest others, and DFT relaxed what the easiest of those left behind. That had no further search, so each value is an upper bound on its reaction's energy in this cell. A lone atom was taken from a modified site. Bonds and moves are net changes, since a like atom can drop into the hole. Only these products were tried.", "from_this_surface": [{"leaves_as": "IrCl(g)", "its_unpaired_electrons_in_r²SCAN+rVV10": 2, "energy_eV": {"r²SCAN+rVV10": 5.98, "RPBE": 4.53, "rev-vdW-DF2": 5.81}, "methods_on_the_sign": "they agree", "bonds_cut": {"Ir–Ir": 1, "Ir–Cl": 5}, "net_bonds_gained_by_the_rest": {"Ir–Cl": 1}, "its_ligands": "It had 1 of its 1 ligand already.", "atoms_tried": 10, "largest_move_of_the_rest_Å": 0.74}, {"leaves_as": "IrCl₃(g)", "its_unpaired_electrons_in_r²SCAN+rVV10": 2, "energy_eV": {"r²SCAN+rVV10": 4.54, "RPBE": 1.75, "rev-vdW-DF2": 4.13}, "methods_on_the_sign": "they agree", "bonds_cut": {"Ir–Ir": 1, "Ir–Cl": 5}, "its_ligands": "It had 3 of its 3 ligands already.", "atoms_tried": 11, "largest_move_of_the_rest_Å": 0.31}], "from_the_starting_surface": [{"leaves_as": "Ir(g)", "its_unpaired_electrons_in_r²SCAN+rVV10": 3, "energy_eV": {"r²SCAN+rVV10": 8.32, "RPBE": 7.08, "rev-vdW-DF2": 8.44}, "methods_on_the_sign": "they agree", "bonds_cut": {"Ir–Ir": 8}, "atoms_tried": 1, "largest_move_of_the_rest_Å": 0.06}]}, "the_modified_layer": {"about": "All in r²SCAN+rVV10, as means over each group. For the surface's own atoms, two numbers are the values before and after the modification. Bonds are judged by distance. A back bond joins two of the starting surface's atoms, other than H and terminal groups, and counts as broken once it's 25% longer or another atom has gone into it. ICOHP (more negative for a stronger covalent bond, and not a bond energy) and the bond order ICOBI come from our DFT code's own, still provisional projection, and compare only between bonds of the same elements. Bader's charges are left out where their basins are in doubt. Löwdin's depend on the projection, and show only trends.", "added_atoms": [{"atoms": "7 Cl, bonded to 2 Ir", "height_over_those_Å": 1.58, "Bader_charge_e": -0.33, "Löwdin_charge_e": -0.18, "Cl–Ir": {"length_Å": 2.391, "range_Å": [2.28, 2.55], "ICOHP_eV": -2.53, "ICOBI": 0.38}}, {"atoms": "4 Cl, bonded to 1 Ir", "height_over_those_Å": 1.98, "Bader_charge_e": -0.37, "Löwdin_charge_e": -0.29, "Cl–Ir": {"length_Å": 2.257, "ICOHP_eV": -3.79, "ICOBI": 0.61}}, {"atoms": "4 Cl, bonded to 2 Ir, with at least one of those over 0.6 Å above it", "height_over_those_Å": 0.62, "Bader_charge_e": -0.32, "Löwdin_charge_e": -0.13, "Cl–Ir": {"length_Å": 2.338, "range_Å": [2.31, 2.37], "ICOHP_eV": -2.95, "ICOBI": 0.43}}, {"atoms": "1 Cl, bonded to 3 Ir, with at least one of those over 0.6 Å above it", "height_over_those_Å": -0.74, "Bader_charge_e": -0.39, "Löwdin_charge_e": -0.13, "Cl–Ir": {"length_Å": 2.399, "ICOHP_eV": -2.21, "ICOBI": 0.29}}], "lowest_and_highest_added_atom_over_the_starting_top_Å": [1.24, 5.23], "mean_distance_to_the_nearest_like_added_atom_Å": {"Cl": 3.14}, "the_surface's_atoms": [{"atoms": "11 Ir, bonded to 1 Cl of the added atoms", "rise_Å": 0.01, "Bader_charge_e": [-0.06, 0.18], "change_of_Löwdin_charge_e": 0.17, "back_bonds_an_atom": {"before": 8.0, "kept": 7.5, "broken": 0.5}, "kept_back_bonds": {"to": "Ir", "length_Å": [2.67, 2.676], "ICOHP_eV": [-1.61, -1.59], "ICOBI": [0.296, 0.291]}}, {"atoms": "3 Ir, bonded to 2 Cl of the added atoms", "rise_Å": 0.04, "Bader_charge_e": [-0.06, 0.27], "change_of_Löwdin_charge_e": 0.22, "back_bonds_an_atom": {"before": 8.0, "kept": 7.0, "broken": 1.0}, "kept_back_bonds": {"to": "Ir", "length_Å": [2.667, 2.699], "ICOHP_eV": [-1.61, -1.53], "ICOBI": [0.294, 0.284]}}, {"atoms": "2 lifted Ir, bonded to 6 Cl of the added atoms", "rise_Å": 3.47, "Bader_charge_e": [-0.06, 1.05], "change_of_Löwdin_charge_e": 0.65, "back_bonds_an_atom": {"before": 8.0, "kept": 0.0, "broken": 8.0, "new": {"Ir": 1.0}}}], "broken_back_bonds_in_the_cell": 16}, "levels_eV": {"work_function_before_and_after": {"r²SCAN+rVV10": [5.73, 6.61], "RPBE": [5.4, 6.23], "rev-vdW-DF2": [5.8, 6.48]}, "its_change": {"r²SCAN+rVV10": 0.88, "RPBE": 0.83, "rev-vdW-DF2": 0.68}}, "other_structures": {"others_that_r²SCAN+rVV10_relaxed_to_within_0.01_to_0.2_eV_a_cell": 0, "some_with_other_sites_or_bonds (which needn't be the next lowest)": [{"r²SCAN+rVV10_energy_above_this_one_eV_a_cell": 4.6, "added_atoms": "8 Cl bonded to 1 Ir; 8 Cl bonded to 2 Ir. Broken bonds of the surface's own: 0."}]}, "structure": {"about": "Relaxed in r²SCAN+rVV10, in Cartesian Å, and without its 32 deepest atoms.", "cell": [[10.844, 0.0, 0.0], [0.0, 10.844, 0.0], [0.0, 0.0, 27.0]], "added": ["Cl 2.88 3.87 14.81", "Cl 2.82 9.81 14.79", "Cl 4.38 6.85 14.12", "Cl 1.39 6.82 14.12", "Cl 1.25 4.10 11.99", "Cl 1.19 9.54 11.98", "Cl 4.52 4.12 11.94", "Cl 4.50 9.54 11.94", "Cl 6.59 1.40 11.87", "Cl 6.48 6.88 11.79", "Cl 10.50 6.79 11.55", "Cl 2.78 1.38 11.53", "Cl 8.15 4.19 11.51", "Cl 8.27 9.60 11.49", "Cl 3.09 6.82 11.18", "Cl 10.14 1.83 10.82"], "others": ["Ir 2.90 5.33 13.06", "Ir 2.87 8.33 13.05", "Ir 9.56 3.98 9.63", "Ir 6.70 1.37 9.63", "Ir 1.34 9.50 9.63", "Ir 4.08 9.54 9.62", "Ir 1.40 4.09 9.62", "Ir 1.31 6.79 9.62", "Ir 1.30 1.37 9.62", "Ir 4.10 4.03 9.62", "Ir 6.80 6.78 9.59", "Ir 4.08 1.36 9.59", "Ir 6.76 4.06 9.58", "Ir 6.78 9.50 9.57", "Ir 9.52 9.47 9.56", "Ir 9.42 6.76 9.54", "Ir 2.72 8.13 7.81", "Ir 2.73 5.45 7.81", "Ir 5.41 8.13 7.79", "Ir 5.41 5.44 7.79", "Ir 10.84 0.02 7.78", "Ir 2.69 10.83 7.77", "Ir 8.14 0.03 7.77", "Ir 8.14 2.69 7.77", "Ir 5.43 0.00 7.75", "Ir 0.01 2.71 7.75", "Ir 5.43 2.72 7.75", "Ir 2.71 2.75 7.75", "Ir 0.02 5.39 7.75", "Ir 8.14 5.40 7.75", "Ir 0.01 8.15 7.74", "Ir 8.13 8.14 7.72", "Ir 9.49 1.36 5.86", "Ir 4.06 6.78 5.86", "Ir 6.77 6.78 5.85", "Ir 4.07 9.48 5.85", "Ir 4.07 4.07 5.85", "Ir 6.78 1.36 5.84", "Ir 9.49 6.77 5.84", "Ir 1.37 6.77 5.84", "Ir 1.36 9.49 5.83", "Ir 1.36 4.07 5.83", "Ir 9.48 4.06 5.82", "Ir 9.48 9.50 5.82", "Ir 4.06 1.35 5.82", "Ir 1.36 1.35 5.82", "Ir 6.77 9.49 5.80", "Ir 6.77 4.07 5.80"]}, "run_times": ["r²SCAN+rVV10 relaxation of the starting surface in our DFT code, with other functionals' single points (80 atoms): 6,289 s on 16 vCPUs (Intel Xeon).", "r²SCAN+rVV10 relaxations of a gas in our DFT code, with other functionals' single points, 7 runs (1 to 4 atoms): 29 to 1,670 s each on 8 vCPUs (AMD EPYC).", "relaxations with the treatment undone, on the learned potential PET-MAD-S (1.6): 24 s on 32 vCPUs (AMD EPYC).", "r²SCAN+rVV10 relaxations of the surfaces that products leave behind, in our DFT code, with other functionals' single points, 2 runs (79 to 94 atoms): 1,375 to 11,050 s each on 32 vCPUs (Intel Xeon).", "basin hopping on the learned potentials PET-MAD-XS and PET-MAD-S (1.6), 2 runs (96 atoms): 2,668 to 4,010 s each on 16 vCPUs (AMD EPYC).", "random changes to structures, with no calculation: 6 s on 4 vCPUs (Intel Xeon).", "relaxations with a learned potential, and not DFT, 5 runs (96 atoms): 1 to 23 s each on one shared H100.", "r²SCAN+rVV10 relaxations of a coverage's candidates in our DFT code, with other functionals' single points, 2 runs (96 atoms): 4,460 to 7,534 s each on 32 vCPUs (Intel Xeon).", "a look for atoms to remove, on the learned potential PET-MAD-S (1.6): 34 s on 32 vCPUs (AMD EPYC 9755)."]}